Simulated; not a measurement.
{"formula": "Cu5Zn6", "space_group": "Immm", "property": "optical response and colour of a metal", "method": {"name": "r²SCAN", "program": "dft", "known_error": "In our tests on 21 metals, its reflectance near 633 nm missed the measured one by 4 percentage points in the median, but by 19 to 28 in copper, TiN and AuAl₂, and in an earlier test by 38 in VN."}, "notes": ["The spectrum is that of independent particles, without local fields or spin–orbit coupling. The free electrons' damping isn't calculated, but taken as 0.1 eV. The transitions between bands are smeared by 0.1 eV, and their lifetimes, which would smooth peaks and dips, are left out.", "A reflectance is a flat surface's at normal incidence, and the colour is that of its mirror reflection in daylight. They and ε are means over polarisations. The film is free-standing and has that mean ε, and the sunlight is AM1.5G. The sphere is far smaller than the wavelength, and a value for a range is a mean over photon energy. The dip is the lowest clear local minimum from 390 to 750 nm, and its place is only rough.", "r²SCAN puts the filled d bands of Cu too high, so any transitions from them begin too low, in a true metal by some tenths of an eV.", "The lowest plasmon is taken as the first energy at which ε₁ rises through zero with an ε₂ under 2, or under 5 if that zero is sharp. The strongest peak of energy loss can lie far higher. Over 8 eV ε₁ often grazes zero, so the plasmon can be many eV wide, and another zero could have counted. Its energy hasn't been tested against measurement."], "structure": {"cell": {"a": 4.019, "b": 6.042, "c": 11.8}, "sites": [["Cu", "2a", 0, 0, 0], ["Cu", "4i", 0, 0, 0.3174], ["Cu", "4j", 0.5, 0, 0.1631], ["Zn", "4h", 0, 0.2223, 0.5], ["Zn", "8l", 0, 0.2714, 0.1544]], "relaxed_in": "r²SCAN", "starting_structure": "a calculated one from the Alexandria database"}, "values": {"unscreened_plasma_energy_of_free_electrons_eV": 8.05, "least_unscreened_plasma_energy_over_polarisations_eV": 7.54, "polarisation_of_plasmon_and_onset": "along b", "lowest_plasmon_eV": 12.87, "interband_onset_eV": null, "reflectance_percent": {"450 nm": 45, "550 nm": 83, "633 nm": 89, "650 nm": 89}, "permittivity_at_633_nm": {"ε1": -18, "ε2": 5.4}, "dip_in_reflectance": {"wavelength_nm": 440, "reflectance_percent": 45}, "interband_ε2": {"0.5 eV": 107, "0.75 eV": 47, "1 eV": 24, "1.25 eV": 13, "1.5 eV": 8.5, "2 eV": 4.3, "3 eV": 10, "5 eV": 5.2}, "plasmonic_quality_−ε1/ε2_at_633_nm": 3.4, "colour_CIELAB": {"L*": 92, "a*": -2, "b*": 30, "C*": 30}, "sunlight_absorbed_by_an_opaque_piece_percent": 18, "daylight_through_a_10_nm_film_percent": 49, "width_of_hyperbolic_range_eV": 0.0, "absorption_of_a_small_sphere_in_water_um2_per_um3": {"400 to 700 nm": 25, "700 to 1350 nm": 1.1}, "mean_interband_ε2_from_800_to_2500_nm": 34}, "ground_state": {"method": "r²SCAN", "program": "dft", "energy_above_hull_meV_per_atom": 37, "magnetic_order": "none"}, "notes_on_the_results": {"notes": ["The free electrons' plasma energy is 8.05 eV (7.9 along a, 8.6 along b and 7.5 along c). The plasmon is given for light polarised along b, where the crystal conducts best. With the transitions between bands, the lowest plasmon lies at 12.87 eV, where that polarisation's ε₁ rises through zero and ε₂, with the free electrons' part, is 1.1.", "Up to 8 eV, the mean ε₂ of the transitions between bands has a local peak of 12 at 3.6 eV. For light polarised along b, the ε₂ of the transitions between bands is already over 1 at 0.3 eV, the lowest energy that is looked at, so no onset is given. A clear window, in which it stays under 1 just above the plasmon, is looked for only where the plasmon lies under 5 eV.", "At 633 nm, depending on the polarisation, it reflects 88% along a, 92% along b and 86% along c, a contrast of 6 points.", "Between 0.5 and 5 eV, a small sphere of it in water absorbs with its most prominent peak at 2.48 eV, where its cross-section for each volume is 55 μm² per μm³ and ε is −3.8 + 4.5i for the polarisation that absorbs most. By 5 eV that cross-section has risen further, to 101. The sphere's plasmon needs ε₁ near −3.5 and a small ε₂."]}, "run_times": {"this_property": ["r²SCAN single point with independent-particle optics (11 atoms, 432 k-points, 132 bands, k·p interpolation between the k-points): 2.1 min on 4 vCPUs (AMD EPYC)."]}}